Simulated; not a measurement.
{"formula": "LiHgPaCl6", "space_group": "P-31c", "property": "effective masses", "method": {"name": "r²SCAN+rVV10 without spin–orbit coupling or phonons, as the bare bands' conductivity masses, averaged over each edge's carriers at 300 K", "program": "The DFT code and BoltzTraP2 26.3.1"}, "notes": ["A carrier's mass is the harmonic mean over directions.", "The distance to the next band is the least at one k-point, among the states within 0.1 eV of the edge.", "A density-of-states mass gives the effective density of states at 300 K, and can lie under the conductivity mass where a band isn't parabolic.", "Values are capped at 50 mₑ. A heavier mass is only rough, and the interpolation's noise can make it far too light.", "In reality an actinide's 5f bands are much changed by spin–orbit coupling and by correlation, which are left out, so the figures for any edge that is made of them are only a rough guide.", "Coordinates of k are in the reciprocal axes of the conventional cell.", "The remaining notes are on the crystal's structure and ground state.", "Few compounds of Pa have been made, so a missing competing phase is likelier than usual.", "Where empty 5f levels set the gap, that in r²SCAN+rVV10 can be far narrower than a hybrid functional's, and we haven't tested it against measurement.", "With spin–orbit coupling a gap in r²SCAN+rVV10 is usually too narrow, so it needn't be nearer the real one than the gap without."], "caution": "Some of these results are doubtful; see the notes after them.", "structure": {"cell": {"a": 6.471, "c": 16.758}, "sites": [["Li", "2c", "1/3", "2/3", 0.25], ["Hg", "2b", 0, 0, 0], ["Pa", "2d", "2/3", "1/3", 0.25], ["Cl", "12i", 0.0001, 0.3516, 0.663]], "relaxed_in": "r²SCAN+rVV10", "starting_structure": "a calculated one from the Alexandria database"}, "values": {"electron_mass_mₑ": "over 50", "electron_masses_by_direction_mₑ": {"in the ab plane": "over 50", "along c": "over 50"}, "electron_density_of_states_mass_mₑ": 37, "effective_density_of_conduction_states_at_300_K_per_cm3": 5.7e+21, "conduction_bottom_at": "M", "distance_to_the_next_conduction_band_eV": 0.0, "hole_mass_mₑ": 11, "hole_masses_by_direction_mₑ": {"in the ab plane": 13, "along c": 7.5}, "hole_density_of_states_mass_mₑ": 9.6, "effective_density_of_valence_states_at_300_K_per_cm3": 7.5e+20, "valence_top_at": "near k = (0.33, 0.33, 0.35)", "distance_to_the_next_valence_band_eV": 0.0}, "ground_state": {"method": "r²SCAN+rVV10", "program": "dft", "energy_above_hull_meV_per_atom": 72, "magnetic_order": "none"}, "notes_on_the_results": {"notes": ["The conduction band comes within 0.02 eV of its bottom at a point near k = (0.33, 0.33, 0.35) too.", "Electrons, whose edge lies at M: 1500 mₑ in the ab plane and over 100000 along c, with a harmonic mean of 2200. Their band comes within 0.02 eV of that edge at a point near k = (0.33, 0.33, 0.35), where the gap counts as direct. Their density-of-states mass, with all bands and valleys, is 37.4 mₑ. Two bands meet at the edge, to within 5 meV.", "With spin–orbit coupling the conduction bottom is at Γ, so the electrons' masses may differ from these.", "The interpolation failed our checks on a uniform k-mesh of 96 points, so these masses are from one of 324, with any finer points near the band edges.", "The remaining notes are on the crystal's structure and ground state.", "The crystal's strongest bonds, judged by their lengths, formed layers before its relaxation, and now form a three-dimensional network."], "on_the_method": {"known_error": "We have no test on bands as narrow as its electrons' and holes', whose masses depend strongly on the functional, and whose real carriers often hop as small polarons."}}, "run_times": {"this_property": ["r²SCAN+rVV10 single point with band energies, 11 runs (18 atoms, 32 k-points): from 7 s (bands at 18 k-points) to 45 s (bands at 320 k-points) on 16 vCPUs, summing to 4.2 min.", "r²SCAN+rVV10 single point with band energies, 2 runs (18 atoms, 32 k-points): 20 s (bands at 2 k-points) and 26 s (bands at 1 k-point) on 4 vCPUs (Intel Xeon).", "BoltzTraP2, band interpolation and Boltzmann transport, 2 runs (18 atoms, 10 bands): 3 s (113 irreducible k-points) and 42 s (335 irreducible k-points) on 4 vCPUs (AMD EPYC).", "Together these used 74 vCPU-minutes."]}}